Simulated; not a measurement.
{"formula": "TeF4", "space_group": "C2/c", "property": "band gap", "method": {"name": "HSE06, without phonons or spin–orbit coupling, but for the values that name the coupling", "program": "dft", "known_error": "In our tests on crystals of molecules or rare-gas atoms, HSE06's gap was 2 to 4.6 eV narrower than our G₀W₀'s and 3.8 narrower than one measured band gap, though 0.3 above one edge of absorption."}, "notes": ["The change that spin–orbit coupling makes to the gap is from HSE06 made self-consistent with it.", "Coordinates of k are in the reciprocal axes of the conventional cell."], "structure": {"cell": {"a": 8.907, "b": 4.73, "c": 7.606, "beta": 100.12}, "sites": [["Te", "4e", 0, 0.0659, 0.25], ["F", "8f", 0.1136, 0.1542, 0.49], ["F", "8f", 0.1345, 0.3374, 0.1897]], "relaxed_in": "r²SCAN+rVV10", "starting_structure": "a calculated one from the Open Quantum Materials Database"}, "values": {"band_gap_eV": 5.53, "gap_type": "direct", "valence_top_at": "zone-boundary point k = (1, 0, 0)", "conduction_bottom_at": "zone-boundary point k = (1, 0, 0)", "least_direct_gap_eV": 5.53, "band_gap_with_spin_orbit_eV": 5.5, "least_direct_gap_with_spin_orbit_eV": 5.5}, "ground_state": {"method": "r²SCAN+rVV10", "program": "dft", "energy_above_hull_meV_per_atom": 53, "band_gap_eV": 4.53, "band_gap_with_spin_orbit_eV": 4.49, "magnetic_order": "none"}, "notes_on_the_results": {"notes": ["The remaining notes are on the crystal's structure and ground state.", "The crystal lies 53 meV per atom above another structure of this formula, a measured one (COD 1533107) in space group P2_12_12_1, whose strongest bonds, judged by their lengths, form chains."]}, "run_times": {"this_property": ["HSE06 single point with band energies, 2 runs (10 atoms, bands at 2 k-points): 10 s (30 k-points) and 11 s (36 k-points) on 16 vCPUs (Intel Xeon).", "HSE06+SOC single point with band energies (10 atoms, 30 k-points, bands at 2 k-points): 37 s on 16 vCPUs (AMD EPYC).", "Together these used 15 vCPU-minutes."]}}